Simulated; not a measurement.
{"material": "amorphous B₆₁Si₂₃Y₁₆ oxide", "family": "silicate glasses and oxynitrides", "design": {"base": "B", "second": "Y", "second_percent": 16, "third": "Si", "third_percent": 23, "fourth": null, "fourth_percent": 0, "nitrogen": 0}, "nominal_atomic_percent": {"B": 23.33, "O": 61.76, "Si": 8.8, "Y": 6.12}, "method": "One cell of this glass, which learned potentials quenched from the melt and DFT then relaxed. One cell's values scatter about the glass's. Springs kept the hot anions from pairing. So fast a quench leaves more disorder than a real glass has, and the composition may really crystallise or unmix. VASP then calculated the cells in r²SCAN+rVV10 at one k-point, without spin. A learned potential proposes how the ions follow a strain or a field, and directions in which it slides are pinned. That can leave one cell's modulus a fifth too high. The moduli are Voigt's averages, an upper bound. Neighbours are counted within 1.32 times the cation's usual distance to its three nearest anions, and their means are over the cations. The mean bond length averages each kind of bond's median. The formation energy is from the elements' crystals and molecules, with no correction. The electrons' responses are plain r²SCAN's. The spectrum is of independent electrons on a finer mesh, with the empty bands raised by HSE06's shift. Tauc's line is fitted where α is 30,000 to 200,000 per cm, and no gap is given where it ends well below the cells' lowest transitions. The index is at 633 nm, from ε∞ in a finite field, with that spectrum's dispersion.", "check_against_measurements": {"summary": "Against measurements on dense films and bulk glasses of oxides and oxynitrides, this method's mean error, and its root-mean-square error in a change, were: density 1% low and 5% (45 cases); Young's modulus 18% low and 21% (29 cases); index 1% high and 3% (34 cases); dielectric constant κ 3% low and 37% (76 cases); Tauc gap 13% low and 23% (31 cases, and 1 with no value). Over amorphous materials of all sorts, they were 1% high and 2% for 50 bond lengths, and 1% high and 13% for 53 coordination numbers. No formation energy or thermal conductivity was compared.", "properties": {"density": {"bar": "met", "least_change_taken_as_resolved": "12%"}, "Young's modulus": {"bar": "missed, with an error in a change of 21% (23% among films), against a bar of 11% and 64% for predicting no change", "least_change_taken_as_resolved": "26%"}, "refractive index": {"bar": "missed, with an error in a change of 4.1% among films, against a bar of 3.5% and 19% for predicting no change", "least_change_taken_as_resolved": "7%"}, "dielectric constant κ": {"bar": "missed, with an error in a change of 37% (45% among films), against a bar of 15% and 90% for predicting no change", "least_change_taken_as_resolved": "57%"}, "Tauc gap": {"bar": "missed, with an error in a change of 23%, against a bar of 9% and 39% for predicting no change", "least_change_taken_as_resolved": "26%"}, "mean bond length": {"bar": "missed, with an error in a change of 2.7% among films, against a bar of 2% and 22% for predicting no change", "least_change_taken_as_resolved": "4%"}, "mean coordination number": {"bar": "missed, with an error in a change of 13% (15% among films), against a bar of 10% and 69% for predicting no change", "least_change_taken_as_resolved": "17%"}}}, "atoms_in_the_cell": {"B": 23, "O": 63, "Si": 9, "Y": 7}, "density_g_per_cm3": 2.943, "youngs_modulus_gpa": 80.455, "mean_coordination": 4.077, "mean_bond_length_angstrom": 1.74, "formation_energy_ev_per_atom": -2.901, "static_dielectric_constant": 6.433, "refractive_index": 1.627, "tauc_gap_ev": 6.923, "bulk_modulus_gpa": 55.087, "shear_modulus_gpa": 32.013, "electronic_dielectric_constant": 2.61, "hse06_gap_between_levels_at_gamma_ev": 6.371, "failures": [], "structure_from_the_learned_potential": {"cubic_cell_side_angstrom": 10.64, "positions_angstrom": {"B": [[2.055, 2.961, 3.606], [3.914, 4.646, 1.517], [4.121, 1.709, 3.817], [6.261, 0.971, 1.425], [6.408, 7.39, 10.089], [2.064, 4.578, 10.426], [9.923, 7.444, 5.673], [5.242, 7.59, 8.026], [2.51, 10.181, 0.372], [8.329, 3.407, 8.56], [1.817, 8.856, 2.359], [9.679, 10.618, 8.452], [10.398, 1.691, 6.739], [9.207, 9.87, 2.284], [0.291, 4.287, 3.85], [7.524, 4.034, 6.454], [9.488, 0.616, 0.333], [8.505, 1.513, 2.557], [9.189, 2.851, 4.804], [5.372, 1.387, 9.886], [7.43, 0.941, 8.622], [1.512, 6.802, 6.544], [9.899, 8.043, 8.05]], "O": [[6.435, 0.547, 9.423], [1.196, 3.476, 9.986], [7.805, 3.329, 5.356], [3.323, 4.284, 0.326], [6.331, 10.248, 1.472], [8.091, 4.582, 1.698], [0.457, 2.738, 7.286], [4.38, 6.7, 8.699], [9.469, 9.981, 0.899], [7.35, 8.773, 4.594], [0.842, 3.244, 2.978], [6.529, 7.76, 8.767], [9.651, 1.76, 5.609], [3.967, 5.451, 5.711], [9.708, 0.803, 9.665], [9.11, 3.7, 9.591], [6.192, 4.392, 6.723], [4.517, 1.896, 9.0], [10.324, 6.899, 8.591], [0.637, 7.408, 5.701], [3.3, 0.568, 6.922], [4.709, 8.615, 2.741], [9.288, 8.082, 6.774], [4.707, 8.933, 7.83], [9.18, 6.952, 4.68], [2.931, 2.055, 3.165], [8.86, 2.595, 3.401], [4.084, 9.096, 5.359], [5.388, 1.622, 0.588], [7.144, 6.354, 10.545], [4.889, 2.551, 4.539], [7.531, 7.033, 2.468], [8.449, 4.291, 7.466], [1.533, 9.674, 1.292], [10.563, 0.486, 7.449], [1.447, 7.555, 2.135], [10.042, 4.039, 4.806], [7.506, 2.315, 8.305], [5.782, 0.161, 6.477], [3.179, 5.463, 2.446], [0.62, 5.539, 3.416], [9.572, 6.412, 0.767], [2.044, 0.233, 10.0], [9.427, 8.644, 2.801], [8.236, 0.009, 7.991], [2.225, 7.879, 10.032], [4.463, 0.393, 3.646], [3.83, 9.981, 0.668], [9.269, 1.684, 1.179], [2.12, 5.438, 9.189], [1.189, 5.306, 0.824], [5.113, 4.254, 1.877], [8.804, 0.236, 3.047], [5.772, 7.096, 6.686], [6.353, 5.638, 4.489], [7.072, 1.73, 2.219], [3.216, 3.368, 7.159], [9.993, 9.194, 8.798], [2.338, 9.317, 3.503], [2.248, 7.46, 7.436], [1.516, 5.392, 6.51], [5.557, 8.027, 0.3], [2.203, 3.676, 4.752]], "Si": [[2.797, 6.92, 8.915], [8.06, 6.128, 1.224], [4.334, 10.011, 6.69], [2.786, 4.421, 6.052], [5.102, 9.196, 1.269], [3.922, 9.523, 3.825], [1.676, 5.947, 2.245], [8.246, 7.852, 3.666], [5.559, 5.726, 5.832]], "Y": [[2.189, 1.735, 8.541], [0.156, 4.651, 8.287], [10.042, 3.802, 0.981], [5.099, 2.247, 6.819], [0.191, 8.035, 0.058], [6.621, 3.842, 3.249], [7.112, 9.032, 6.664]]}}, "structure_relaxed_by_dft": {"cubic_cell_side_angstrom": 10.635, "positions_angstrom": {"B": [[2.058, 2.957, 3.597], [3.924, 4.639, 1.519], [4.138, 1.715, 3.806], [6.249, 0.952, 1.434], [6.415, 7.368, 10.072], [2.078, 4.591, 10.409], [9.895, 7.43, 5.657], [5.254, 7.605, 8.022], [2.507, 10.182, 0.392], [8.325, 3.413, 8.549], [1.823, 8.859, 2.381], [9.672, 10.597, 8.454], [10.389, 1.675, 6.745], [9.203, 9.842, 2.291], [0.276, 4.272, 3.849], [7.52, 4.067, 6.452], [9.49, 0.606, 0.341], [8.501, 1.504, 2.565], [9.171, 2.84, 4.818], [5.353, 1.411, 9.899], [7.422, 0.95, 8.61], [1.501, 6.812, 6.528], [9.876, 8.023, 8.039]], "O": [[6.43, 0.59, 9.431], [1.204, 3.482, 9.979], [7.793, 3.336, 5.367], [3.337, 4.293, 0.321], [6.333, 10.223, 1.461], [8.099, 4.558, 1.691], [0.454, 2.73, 7.283], [4.386, 6.709, 8.689], [9.457, 9.958, 0.899], [7.328, 8.755, 4.568], [0.834, 3.224, 2.98], [6.546, 7.773, 8.759], [9.614, 1.742, 5.63], [3.957, 5.468, 5.709], [9.703, 0.797, 9.664], [9.109, 3.682, 9.587], [6.188, 4.428, 6.728], [4.504, 1.932, 9.009], [10.318, 6.877, 8.571], [0.617, 7.413, 5.687], [3.295, 0.591, 6.927], [4.728, 8.592, 2.748], [9.259, 8.063, 6.766], [4.713, 8.951, 7.837], [9.148, 6.913, 4.673], [2.948, 2.063, 3.148], [8.851, 2.586, 3.415], [4.124, 9.114, 5.368], [5.356, 1.605, 0.614], [7.142, 6.316, 10.516], [4.902, 2.56, 4.54], [7.511, 7.012, 2.443], [8.448, 4.317, 7.466], [1.524, 9.673, 1.311], [10.557, 0.469, 7.452], [1.459, 7.554, 2.155], [10.04, 4.023, 4.824], [7.512, 2.32, 8.271], [5.786, 0.203, 6.503], [3.167, 5.44, 2.453], [0.595, 5.521, 3.389], [9.568, 6.408, 0.762], [2.05, 0.271, 10.029], [9.418, 8.612, 2.806], [8.225, 0.002, 8.0], [2.224, 7.896, 10.016], [4.489, 0.399, 3.634], [3.823, 9.936, 0.683], [9.278, 1.675, 1.191], [2.13, 5.446, 9.169], [1.199, 5.327, 0.803], [5.127, 4.256, 1.888], [8.811, 0.221, 3.053], [5.771, 7.117, 6.675], [6.353, 5.645, 4.482], [7.071, 1.716, 2.216], [3.207, 3.383, 7.156], [9.977, 9.172, 8.796], [2.366, 9.316, 3.518], [2.252, 7.465, 7.414], [1.501, 5.398, 6.498], [5.563, 7.994, 0.298], [2.21, 3.686, 4.738]], "Si": [[2.801, 6.931, 8.897], [8.053, 6.102, 1.206], [4.336, 10.034, 6.703], [2.774, 4.433, 6.043], [5.108, 9.161, 1.266], [3.955, 9.519, 3.827], [1.67, 5.947, 2.24], [8.222, 7.815, 3.654], [5.55, 5.749, 5.824]], "Y": [[2.196, 1.755, 8.558], [0.156, 4.643, 8.286], [10.049, 3.795, 0.965], [5.101, 2.282, 6.825], [0.19, 8.03, 0.059], [6.631, 3.833, 3.257], [7.104, 9.046, 6.633]]}}, "run_times": ["melt and quench on the learned potential PET-MAD-S 1.6 (with VASP's single points, to correct its pressure), 6 runs (102 atoms): 3,159 to 7,016 s each on 4 vCPUs (AMD EPYC, Intel Xeon).", "r²SCAN+rVV10 relaxation in VASP, 6 runs (102 atoms): 254 to 556 s each on 16 vCPUs (AMD EPYC, Intel Xeon).", "r²SCAN response to a field in VASP, 4 runs (102 atoms): 812 to 1,763 s each on 16 vCPUs (AMD EPYC, Intel Xeon).", "r²SCAN+rVV10 force constants in VASP, 4 runs (102 atoms): 407 to 1,112 s each on 16 vCPUs (AMD EPYC, Intel Xeon).", "r²SCAN+rVV10 elastic constants in VASP, 6 runs (102 atoms): 696 to 916 s each on 16 vCPUs (AMD EPYC, Intel Xeon).", "HSE06 levels in VASP, 4 runs (102 atoms): 114 to 207 s each on 16 vCPUs (AMD EPYC).", "r²SCAN optical spectrum in VASP, 4 runs (102 atoms): 366 to 490 s each on 16 vCPUs (AMD EPYC)."]}